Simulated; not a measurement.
{"formula": "RhTi2Se6", "space_group": "C2/m", "property": "optical response and colour of a metal", "method": {"name": "r²SCAN+rVV10", "program": "dft", "known_error": "In our tests on 21 metals, its reflectance near 633 nm missed the measured one by 4 percentage points in the median, but by 19 to 28 in copper, TiN and AuAl₂, and in an earlier test by 38 in VN."}, "notes": ["The spectrum is that of independent particles, without local fields or spin–orbit coupling. The free electrons' damping isn't calculated, but taken as 0.1 eV. The transitions between bands are smeared by 0.1 eV, and their lifetimes, which would smooth peaks and dips, are left out.", "A reflectance is a flat surface's at normal incidence, and the colour is that of its mirror reflection in daylight. They and ε are means over polarisations. The film is free-standing and has that mean ε, and the sunlight is AM1.5G. The sphere is far smaller than the wavelength, and a value for a range is a mean over photon energy. The dip is the lowest clear local minimum from 390 to 750 nm, and its place is only rough.", "The lowest plasmon is taken as the first energy at which ε₁ rises through zero with an ε₂ under 2, or under 5 if that zero is sharp. The strongest peak of energy loss can lie far higher. Over 8 eV ε₁ often grazes zero, so the plasmon can be many eV wide, and another zero could have counted. Its energy hasn't been tested against measurement."], "caution": "Some of these results are doubtful; see the notes after them.", "structure": {"cell": {"a": 15.98, "b": 3.534, "c": 7.416, "beta": 111.19}, "sites": [["Rh", "2a", 0, 0, 0], ["Ti", "4i", 0.3428, 0, 0.6861], ["Se", "4i", 0.1674, 0, 0.0801], ["Se", "4i", 0.1665, 0, 0.5698], ["Se", "4i", 0.4944, 0, 0.2354]], "relaxed_in": "r²SCAN+rVV10", "starting_structure": "a calculated one from the Alexandria database"}, "values": {"unscreened_plasma_energy_of_free_electrons_eV": 2.22, "least_unscreened_plasma_energy_over_polarisations_eV": 0.62, "polarisation_of_plasmon_and_onset": "in the direction in which the crystal conducts best", "lowest_plasmon_eV": 20.26, "interband_onset_eV": null, "reflectance_percent": {"450 nm": 38, "550 nm": 40, "633 nm": 39, "650 nm": 38}, "permittivity_at_633_nm": {"ε1": 11, "ε2": 10}, "dip_in_reflectance": {"wavelength_nm": 690, "reflectance_percent": 37}, "interband_ε2": {"0.5 eV": 5.5, "0.75 eV": 10, "1 eV": 11, "1.25 eV": 13, "1.5 eV": 12, "2 eV": 11, "3 eV": 11, "5 eV": 6.8}, "colour_CIELAB": {"L*": 70, "a*": -2, "b*": 2, "C*": 3}, "sunlight_absorbed_by_an_opaque_piece_percent": 60, "daylight_through_a_10_nm_film_percent": 34, "width_of_hyperbolic_range_eV": 0.36, "absorption_of_a_small_sphere_in_water_um2_per_um3": {"400 to 700 nm": 11, "700 to 1350 nm": 4.7}, "mean_interband_ε2_from_800_to_2500_nm": 11}, "ground_state": {"method": "r²SCAN+rVV10", "program": "dft", "energy_above_hull_meV_per_atom": 32, "magnetic_order": "none"}, "notes_on_the_results": {"notes": ["The free electrons' plasma energy is 2.22 eV (3.6 along b, 1.0 at 53° from a and 0.6 at 32° from c). The plasmon is given for light polarised in the direction in which the crystal conducts best. That polarisation's ε₁ first rises through zero at 0.91 eV, but with an ε₂ of 9.4 that is too damped to count as a plasmon. The lowest zero that is sharp, or has little loss, is the plasmon at 20.26 eV.", "Up to 8 eV, the mean ε₂ of the transitions between bands has local peaks of 14 at 1.4 eV, 13 at 2.2 eV and 13 at 3.7 eV. For light polarised in the direction in which the crystal conducts best, the ε₂ of the transitions between bands is already over 1 at 0.3 eV, the lowest energy that is looked at, so no onset is given. A clear window, in which it stays under 1 just above the plasmon, is looked for only where the plasmon lies under 5 eV.", "At 633 nm, depending on the polarisation, the reflectance runs from 36 to 41%, a contrast of 5 points.", "The absorption of a small sphere of it in water has no strong, clear peak between 0.5 and 5 eV, but rises to 68 μm² per μm³ by 5 eV. The sphere's plasmon needs ε₁ near −3.5 and a small ε₂.", "From 0.3 eV, the lowest energy that is looked at, to 0.66 eV the crystal is hyperbolic: ε₁ is negative for one polarisation and positive for another, and in both larger in size than ε₂. The loss matters least at 0.40 eV, where ε is −66 + 24i along b and 25 + 5.3i at 55° from a. Its upper end is set by the negative ε₁, and just beyond it ε is −11 + 12i along b.", "Local fields would change ε most for light polarised perpendicular to its layers. Its free electrons move almost only along one direction. Such a metal often opens a gap by a Peierls distortion, which needs a larger cell or less symmetry than the relaxation allows."]}, "run_times": {"this_property": ["r²SCAN+rVV10 single point with independent-particle optics (9 atoms, 405 k-points, 140 bands, k·p interpolation between the k-points): 42 s on 16 vCPUs (AMD EPYC)."]}}